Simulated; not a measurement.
{"formula": "Zr2Pt2GaBi", "space_group": "I-42d", "property": "lattice thermal conductivity", "of": {"temperature_K": 300}, "method": {"name": "the phonons' Boltzmann equation with three-phonon, four-phonon and isotope scattering, and wave-like tunnelling between branches, on forces from r²SCAN", "program": "The DFT code, phono3py 4.13 and FourPhonon 1.3, with our own scripts for the force constants", "known_error": "In our test of r²SCAN near 300 K on 44 crystals that are bonded in three dimensions, it lay typically 13% above single crystals' measured values and 50% above polycrystals', and one in ten was off by a factor of 2."}, "notes": ["The crystal is taken as perfectly ordered, and any mixing of its elements on one kind of site, as in a solid solution, would usually lower the conductivity, and greatly if their masses differ widely.", "The conductivity is a mean over directions, for the perfect lattice as it is at 0 K, whether or not that survives to this temperature.", "The force constants were fitted to the forces in 118 randomly displaced supercells, with Born charges found by perturbation theory with r²SCAN.", "The strongest bonds set the cubic forces' share, which says little of a loosely held atom.", "The carriers' medians are weighted by the heat that each mode carries, and that of the free path needn't be the product of the other two. These medians follow whichever modes still carry the heat, so more scattering can raise them.", "Branches are counted from the lowest at each wavevector.", "The phonons' mesh has 810 wavevectors, and a listed mode's share of the heat is that of all its equivalent wavevectors together. The modes nearest Γ also stand for the longer waves that the mesh misses, so their shares, and those of the lowest frequencies, depend on the mesh.", "Tunnelling between branches is in the conductivity, and is left out of the shares of the heat and of the medians.", "Wavevectors q are in the reciprocal axes of the conventional cell.", "The vibrations are calculated without spin–orbit coupling, which can shift them with such heavy atoms.", "The remaining notes are on the crystal's structure and ground state.", "In an intermetallic compound, boride, carbide or silicide of a transition metal, the gap in r²SCAN can be too wide as well as too narrow.", "With spin–orbit coupling a gap in r²SCAN is usually too narrow, so it needn't be nearer the real one than the gap without."], "structure": {"cell": {"a": 6.359, "c": 12.672}, "sites": [["Zr", "8c", 0, 0, 0.2442], ["Pt", "8d", 0.2343, 0.25, 0.125], ["Ga", "4a", 0, 0, 0], ["Bi", "4b", 0, 0, 0.5]], "relaxed_in": "r²SCAN", "starting_structure": "a calculated one from the Open Quantum Materials Database"}, "values": {"conductivity_W_per_m_K": 8.8, "conductivity_by_axis_W_per_m_K": {"a": 9.0, "b": 9.0, "c": 8.3}, "isotopically_pure_conductivity_W_per_m_K": 8.8, "conductivity_in_100_nm_grains_W_per_m_K": 4.4, "conductivity_by_axis_within_one_100_nm_grain_W_per_m_K": {"a": 4.6, "b": 4.6, "c": 4.0}, "frequency_below_which_heat_is_carried_in_100_nm_grains_cm-1": {"50%": 59, "90%": 119}, "percent_of_heat_by_the_lowest_three_branches_in_100_nm_grains": 66, "lattice_thermal_diffusivity_mm2_per_s": 4.7, "isochoric_heat_capacity_MJ_per_m3_K": 1.86, "heat_carriers": {"median_free_path_nm": 100, "median_speed_km_per_s": 2.2, "median_lifetime_ps": 35, "percent_of_heat_capacity_that_carries_half_the_heat": 0.84}, "frequency_below_which_heat_is_carried_cm-1": {"50%": 43, "90%": 93}, "percent_of_heat_by_frequency_cm-1": {"0 to 20": 13, "20 to 40": 31, "40 to 60": 28, "60 to 80": 13, "80 to 100": 8, "100 to 120": 2, "120 to 140": 2, "over 140": 3}, "percent_of_heat_by_branch": {"1": 27, "2": 22, "3": 33, "4": 2, "5": 3, "6": 1, "7 to 36": 13}, "modes_that_carry_the_most_heat": [{"branch": 3, "at": "q = (1/9, 0, 0)", "equivalent_wavevectors": 4, "frequency_cm-1": 25, "speed_km_per_s": 4.2, "lifetime_ps": 180, "percent_of_heat": 5.8}, {"branch": 3, "at": "q = (1/9, 0, 1/5)", "equivalent_wavevectors": 8, "frequency_cm-1": 34, "speed_km_per_s": 4.2, "lifetime_ps": 80, "percent_of_heat": 4.2}, {"branch": 3, "at": "q = (0, 0, 1/5)", "equivalent_wavevectors": 2, "frequency_cm-1": 22, "speed_km_per_s": 4.2, "lifetime_ps": 280, "percent_of_heat": 3.8}, {"branch": 1, "at": "q = (1/9, 0, 1/5)", "equivalent_wavevectors": 8, "frequency_cm-1": 16, "speed_km_per_s": 2.1, "lifetime_ps": 210, "percent_of_heat": 2.7}, {"branch": 3, "at": "q = (1/9, 1/9, 1/5)", "equivalent_wavevectors": 8, "frequency_cm-1": 43, "speed_km_per_s": 4.2, "lifetime_ps": 52, "percent_of_heat": 2.4}, {"branch": 3, "at": "q = (1/9, 1/9, 0)", "equivalent_wavevectors": 4, "frequency_cm-1": 36, "speed_km_per_s": 4.2, "lifetime_ps": 76, "percent_of_heat": 2.1}, {"branch": 2, "at": "q = (1/9, 0, 0)", "equivalent_wavevectors": 4, "frequency_cm-1": 14, "speed_km_per_s": 2.4, "lifetime_ps": 200, "percent_of_heat": 2.0}, {"branch": 1, "at": "q = (1/9, 0, 0)", "equivalent_wavevectors": 4, "frequency_cm-1": 14, "speed_km_per_s": 2.4, "lifetime_ps": 190, "percent_of_heat": 1.9}], "heat_capacity_weighted_anharmonic_linewidth_percent_of_frequency": 0.52, "cubic_forces_at_classical_thermal_displacements_percent_of_harmonic": 14, "four_phonon_percent_of_heat_carrying_phonons_scattering": 3, "tunnelling_percent_of_conductivity": 2}, "ground_state": {"method": "r²SCAN", "program": "dft", "energy_above_hull_meV_per_atom": 0, "magnetic_order": "none"}, "notes_on_the_results": {"notes": ["The conductivity would be 3% higher without four-phonon scattering, and 1% lower in the relaxation-time approximation.", "Our own correction for the longest sound waves, which phono3py's mesh samples poorly, gives 13% of the conductivity.", "The grains' walls are taken to scatter every phonon. The conductivity in grains includes 0.18 W/(m K) of tunnelling, which was calculated again with the walls' scattering added to the modes' widths. The values by axis within one grain include tunnelling.", "By the fitted force constants, the lowest optical mode at Γ is 82 cm⁻¹, moving the atoms mostly perpendicular to c, with 52% of its kinetic energy on Bi and 37% on Pt; and the lowest mode of the waves that double the cell, at the zone-boundary point q = (0, 0, 1), is 57 cm⁻¹, moving the atoms mostly perpendicular to c, with 47% of its kinetic energy on Pt, 36% on Bi and 14% on Zr. A mode can be low because its atoms are heavy, so these shares needn't show which atom is held most loosely.", "A separate calculation of its harmonic spectrum, by frozen waves, found no imaginary mode at its own wavevectors."]}, "run_times": {"this_property": ["Drawing of randomly displaced supercells: 2 s on 4 vCPUs (AMD EPYC).", "r²SCAN single point, 112 runs: from 11 s (36 atoms, 12 k-points) to 46 s (60 atoms, 16 k-points) on 16 vCPUs, summing to 41 min.", "r²SCAN single point, 10 runs (36 atoms, 9 k-points): 27 to 48 s each on 4 vCPUs (AMD EPYC), summing to 5.2 min.", "r²SCAN DFPT permittivity and Born charges with their ground state (12 atoms, 5×5×5 k-mesh, further k-points of its own for the field's response): 46 s on 16 vCPUs (AMD EPYC).", "phono3py and FourPhonon, phonon Boltzmann transport with three-phonon scattering and randomly sampled four-phonon processes, after a fit of force constants to given forces (12 atoms, 810 three-phonon q-points): 4.2 min on 16 vCPUs (AMD EPYC).", "Together these used 13 vCPU-hours."]}}